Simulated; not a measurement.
{"formula": "Hf3ZrSi4", "space_group": "Pm", "property": "Bader charges", "method": {"name": "r²SCAN, with Bader's analysis of the density", "program": "our DFT code", "known_error": "In our tests on over 100 crystals, our DFT code's and VASP's mean charges of an element differed by 0.01 e in the median, and by about 0.3 e at most, in perchlorates, where our DFT code's match a calculation with all the electrons."}, "notes": ["A Bader charge is not an oxidation state: in a salt it's usually smaller, and in an alloy it also counts how the atoms share the space.", "Our own script averages the atoms' charges, and gives any maximum of the density on a bond between two like atoms of a non-metal or metalloid to those atoms.", "Electrons between the atoms, as in an electride, count as an atom's unless the density has a maximum there.", "The values leave out spin–orbit coupling."], "values": {"mean_charges_e": {"Hf": 1.37, "Zr": 1.35, "Si": -1.36}, "mean_basin_volumes_Å3": {"Hf": 14.7, "Zr": 14.5, "Si": 19.6}}, "structure": {"cell": {"a": 5.249, "b": 3.778, "c": 6.902, "beta": 90.12}, "sites": [["Hf", "1a", 0, 0, 0], ["Hf", "1a", 0.2487, 0, 0.4987], ["Hf", "1b", 0.4992, 0.5, 0.1485], ["Zr", "1b", 0.748, 0.5, 0.6481], ["Si", "1a", 0.5118, 0, 0.8684], ["Si", "1a", 0.7352, 0, 0.365], ["Si", "1b", 0.0135, 0.5, 0.28], ["Si", "1b", 0.2353, 0.5, 0.7816]], "relaxed_in": "r²SCAN", "starting_structure": "a calculated one from the Open Quantum Materials Database"}, "ground_state": {"method": "r²SCAN", "program": "our DFT code", "energy_above_hull_meV_per_atom": 1, "magnetic_order": "none"}, "run_times": {"this_property": ["Our DFT code, r²SCAN single point with Bader charges (8 atoms, 630 k-points): 23 s on 16 vCPUs (AMD EPYC)."]}}